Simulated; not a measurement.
{"formula": "ZrTi2Pd4As4", "space_group": "Pm", "property": "electric field gradients and quadrupole couplings", "method": {"name": "r²SCAN", "program": "dft", "known_error": "In our tests on 74 crystals, 83 quadrupole couplings of various elements lay typically 10% from the measured ones, and within 25% four times in five, though small ones can be far off."}, "notes": ["The gradients are for atoms at rest. Vzz is the tensor's principal value of largest size. A coupling is the size of eQVzz/h, for the isotope's tabulated quadrupole moment Q (Stone, IAEA, INDC(NDS)-0833, 2021). A site's number counts its element's sites in the structure's order."], "caution": "Some of these results are doubtful; see the notes after them.", "values": {"sites": {"Zr": {"Vzz_1e21_V_per_m2": -3.01, "asymmetry": 0.26, "isotope": "91Zr", "quadrupole_coupling_size_MHz": 12.8, "highest_NQR_line_MHz": 3.79}, "Ti1": {"Vzz_1e21_V_per_m2": -1.75, "asymmetry": 0.18, "isotope": "49Ti", "quadrupole_coupling_size_MHz": 10.4, "highest_NQR_line_MHz": 2.23}, "Ti2": {"Vzz_1e21_V_per_m2": 2.59, "asymmetry": 0.82, "isotope": "49Ti", "quadrupole_coupling_size_MHz": 15.5, "highest_NQR_line_MHz": 3.08}, "Pd1": {"Vzz_1e21_V_per_m2": null}, "Pd2": {"Vzz_1e21_V_per_m2": null}, "Pd3": {"Vzz_1e21_V_per_m2": null}, "Pd4": {"Vzz_1e21_V_per_m2": null}, "As1": {"Vzz_1e21_V_per_m2": -4.06, "asymmetry": 0.81, "Vzz_axis": "at 28° to its shortest bond (to Pd)", "isotope": "75As", "quadrupole_coupling_size_MHz": 30.6, "highest_NQR_line_MHz": 16.9}, "As2": {"Vzz_1e21_V_per_m2": -12.8, "asymmetry": 0.84, "Vzz_axis": "towards a neighbouring Ti", "isotope": "75As", "quadrupole_coupling_size_MHz": 96.1, "highest_NQR_line_MHz": 53.5}, "As3": {"Vzz_1e21_V_per_m2": 10.5, "asymmetry": 0.24, "Vzz_axis": "towards a neighbouring Pd", "isotope": "75As", "quadrupole_coupling_size_MHz": 78.9, "highest_NQR_line_MHz": 39.9}, "As4": {"Vzz_1e21_V_per_m2": 5.3, "asymmetry": 0.24, "Vzz_axis": "towards a neighbouring Pd", "isotope": "75As", "quadrupole_coupling_size_MHz": 39.8, "highest_NQR_line_MHz": 20.1}}}, "structure": {"cell": {"a": 6.478, "b": 3.836, "c": 7.612, "beta": 91.13}, "sites": [["Zr", "1a", 0, 0, 0], ["Ti", "1a", 0.4991, 0, 0.1327], ["Ti", "1b", 0.9165, 0.5, 0.6228], ["Pd", "1a", 0.0909, 0, 0.3746], ["Pd", "1a", 0.6004, 0, 0.7427], ["Pd", "1b", 0.311, 0.5, 0.8737], ["Pd", "1b", 0.8177, 0.5, 0.253], ["As", "1a", 0.1937, 0, 0.684], ["As", "1a", 0.6808, 0, 0.432], ["As", "1b", 0.2402, 0.5, 0.1993], ["As", "1b", 0.7064, 0.5, 0.9357]], "relaxed_in": "r²SCAN", "starting_structure": "a calculated one from the Open Quantum Materials Database"}, "ground_state": {"method": "r²SCAN", "program": "dft", "energy_above_hull_meV_per_atom": 12, "magnetic_order": "none"}, "notes_on_the_results": {"notes": ["In 10²¹ V/m², Vzz comes out as −3.9 (asymmetry 0.34) at Pd1, −3.03 (asymmetry 0.25) at Pd2, +1.05 (asymmetry 0.36) at Pd3 and +3.06 (asymmetry 0.51) at Pd4. That isn't given as a value, since it's what is left of large parts that cancel, on which our codes have disagreed.", "By Löwdin's projections, As2's p orbital along the axis of Vzz holds 1.34 electrons, and the two across it 1.21 each on average; As3's p orbital along the axis of Vzz holds 1.21 electrons, and the two across it 1.31 each on average; As4's p orbital along the axis of Vzz holds 1.28 electrons, and the two across it 1.31 each on average. These counts move charge from anions to cations, so they compare only between sites with like neighbours, and to about 0.03 electron. In our tests an imbalance of under 0.2 electron followed the gradient poorly.", "At Zr, Ti1 and Ti2, a coarser mesh of k-points may change the gradient by up to a quarter, or by 0.04 × 10²¹ V/m² where it is small.", "Where the asymmetry is near 1, Vzz's sign and axis say little."]}, "run_times": {"this_property": ["r²SCAN single point with electric field gradients, 2 runs (11 atoms): 30 s (480 k-points) and 49 s (1,008 k-points) on 16 vCPUs (AMD EPYC).", "r²SCAN single point (11 atoms, 480 k-points): 35 s on 16 vCPUs (AMD EPYC).", "Together these used 30 vCPU-minutes."]}}